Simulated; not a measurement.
{"case": "H as an interstitial at the interface of Ti₅Si₃(10-11) on Si(001)", "method": "The results below are calculated by density functional theory, and not measured. Each follows the name of its functional. The learned potential PET-MAD relaxed 330 starting structures. From its lowest, the roomiest holes, forms found in other regions and displacements of the best, r²SCAN in our DFT code (PAW, 500 eV, Gaussian smearing of 0.1 eV) relaxed 32 to 0.02 eV/Å on a shifted 3×3 k-mesh, and gave the listed sites' values on 6×6. The slab has a dipole correction. Its two ends are held, at the distance that PET-MAD's relaxation or else the clean cell gave, unless r²SCAN's stress across it was over 0.3 GPa and so reset that. HSE06, also in our DFT code, ran on the whole cell at r²SCAN's structures. Its value is its difference from r²SCAN on 4×4, added to r²SCAN's. Taking that on 3×3 instead moves the energies and shifts that are given by up to 0.01 eV. For 4 of HSE06's sites our DFT code warned that a state with a gap or unpaired electrons might lie lower, which wasn't pursued. Band edges are the bulk crystal's in the same functional, placed in the cell by the potential at its atoms. For the lower density, only each region's lowest site, and any undistorted rival of a distorted one, were relaxed again by r²SCAN in a wider cell, with spin where they had it and values on 3×3. The meshes leave a change of under about 0.03 eV between the densities unresolved. A site has spin only where a moment is given. Nothing has spin–orbit coupling.", "check_against_measurements": "This method failed its check against measurements: r²SCAN missed 14 segregation and partition energies at silicides and germanides by 0.46 eV (root mean square), against 0.28 eV for guessing zero, though nearly all of those rest on one study each and about half weren't at equilibrium. Its shifts at the lowest site missed 22 measured changes in the effective barrier, mostly at unknown densities of dopant, by 0.26 eV, against 0.29 eV for guessing no change, and had the right sign for only 11 of the 15 that were 0.1 eV or more. No measurement tested the segregation energy from the semiconductor's interior, which site is lowest, the barriers themselves, or any value in HSE06 or at the lower density.", "numerical_checks": "In 24 cases at contacts, r²SCAN single points in VASP came within 0.08 eV of our DFT code's for one segregation energy each and any shift, and a finer k-mesh moved those by up to 0.04 eV. A longer search found no lower site for that energy but for a form of Se in Si that only a dense sheet can take. A slab thinner by a fifth moved four dopants' energies at one contact by up to 0.07 eV from the semiconductor's interior and 0.13 eV from the metal's.", "limits": "This is one ordered interface at 0 K, with one dopant atom in each cell. It has no steps, dislocations, vacancies, clusters or second phases, which can dominate a real sample, and nothing tests whether so much of the dopant would dissolve.", "interface": "Calculated figures here are r²SCAN's, unless another method is named. Ti₅Si₃ (Mn₅Si₃ type, space group P6_3/mcm, with a = 7.45 and c = 5.11 Å before straining) is laid with its (10-11) face on Si(001), and its [1 0 −1 −2] direction along the semiconductor's [1 1 0]. The semiconductor has r²SCAN's own lattice, and the contact is strained to fit it, by −6.4% along that direction and +3.4% across it. That leaves it under a mean compression of 4.1 GPa, which a relaxed film lacks. That stress raises a dopant's energy inside the contact by about 0.13 eV for each 5 Å³ that it adds, and does the opposite for one that shrinks the crystal. This orientation was picked because it fits a small cell, and needn't be the one in which a real film grows. The Si ends in a plane of 4 Si. The next plane has 2 Si and 2 Ti, and the one over it 1 Si. At the interface, 3 Si and 1 Ti lie off the contact's own sites, and are counted with it. The bonds from the semiconductor to the contact, up to 1.2 times the sum of the covalent radii, are 17 Si–Ti of 2.58 to 3.21 Å and 6 Si–Si of 2.39 to 2.49 Å. The slab has 29 Å of the semiconductor under 17 Å of the contact. The contact's far face is held on the strained crystal's sites, and is bare. The clean slab is calculated without spin, though r²SCAN would give the contact moments of up to 0.5 μB an atom. Hydrogen closes every bond of the semiconductor's far face. The learned potential PET-MAD searched over where each crystal ends and how the two lie, with single atoms of Ti and Si added or removed, and r²SCAN relaxed 10 of its lowest structures. The lowest of those was taken. Short anneals with that potential then found no lower arrangement of the same atoms. The search may have missed a lower structure, and kept only abrupt ones, so any mixing or further reaction of the two crystals is left out. The structure wasn't compared with a measured one.", "definitions": "The segregation energy is that of the cell with H on the lowest site found at the interface, less that with it on the lowest found in one side's interior, both as an interstitial. It is negative where the dopant prefers the interface, which reaches from about 3.8 Å under the boundary to 3.6 Å over it. The boundary is the height at which Si, below, meets Ti₅Si₃. The energies in sites count from that lowest site at the interface. Every cell is neutral and has one dopant, so in an interior too the dopants form a sheet. Its carriers can pass to the other side, 1 to 2 nm away, so that reference isn't a bulk crystal's at a set Fermi level. The shift is the doped cell's barrier for electrons less the clean cell's, from the electrostatic potential at the deep atoms of each side, so that it includes any band bending in the first 1 to 2 nm. The barrier for holes changes by as much the other way. A barrier lies between the Fermi level and a band edge of bulk Si, and is negative where the Fermi level is in that band. H was also tried in place of Si or Ti, with DFT only where the potential put that near the lowest. Sites that replace different atoms are compared at the chemical potentials that the crystals Si and Ti₅Si₃ set.", "warnings": ["Some of these results are doubtful; see the notes after them."], "dopant_density_in_1e14_per_cm2": 1.69, "segregation_energy_eV": {"from the interior of Si": {"r2SCAN": -2.37, "HSE06": -2.51}, "from the interior of Ti₅Si₃": {"r2SCAN": -0.04, "HSE06": -0.05}}, "electron_barrier_shift_eV": {"r2SCAN": -0.01, "HSE06": -0.02}, "lowest_site_at_the_interface": {"relaxed_in": "r2SCAN", "place": "the interface", "sort": "as an interstitial", "height_over_the_boundary_A": 4.3, "neighbours": "4 Ti at 1.99 to 2.09 Å"}, "partition_energy_eV": {"inside Ti₅Si₃ less inside Si": {"r2SCAN": -2.33, "HSE06": -2.46}}, "barriers_eV": {"r2SCAN": {"clean": {"for electrons": 0.11, "for holes": 0.67}, "doped": {"for electrons": 0.1, "for holes": 0.68}}, "HSE06": {"clean": {"for electrons": 0.19, "for holes": 0.96}, "doped": {"for electrons": 0.17, "for holes": 0.98}}}, "at_a_lower_density_in_r2SCAN": {"dopant_density_in_1e14_per_cm2": 0.56, "segregation_energy_eV": {"from the interior of Si": -2.39, "from the interior of Ti₅Si₃": -0.04}, "electron_barrier_shift_eV": 0.0, "neighbours_at_the_interface": "4 Ti at 2.00 to 2.08 Å"}, "sites": [{"relaxed_in": "r2SCAN", "place": "the interior of Si", "sort": "as an interstitial", "height_over_the_boundary_A": -14.7, "neighbours": "2 Si at 1.62 Å", "counts_as_the_interface": false, "energy_eV": {"r2SCAN": 2.37, "HSE06": 2.51}}, {"relaxed_in": "r2SCAN", "place": "the interface", "sort": "as an interstitial", "height_over_the_boundary_A": 0.5, "neighbours": "1 Si at 1.64 Å and 1 Ti at 1.82 Å", "counts_as_the_interface": true, "energy_eV": {"r2SCAN": 0.53}, "electron_barrier_shift_eV": {"r2SCAN": -0.03}}, {"relaxed_in": "r2SCAN", "place": "the interface", "sort": "as an interstitial", "height_over_the_boundary_A": 1.0, "neighbours": "3 Ti at 1.87 to 1.94 Å", "counts_as_the_interface": true, "energy_eV": {"r2SCAN": 0.45}, "electron_barrier_shift_eV": {"r2SCAN": -0.01}}, {"relaxed_in": "r2SCAN", "place": "the interface", "sort": "as an interstitial", "height_over_the_boundary_A": 2.5, "neighbours": "4 Ti at 1.89 to 2.05 Å", "counts_as_the_interface": true, "energy_eV": {"r2SCAN": 0.12, "HSE06": 0.15}, "electron_barrier_shift_eV": {"r2SCAN": 0.0, "HSE06": -0.02}}, {"relaxed_in": "r2SCAN", "place": "the interface", "sort": "as an interstitial", "height_over_the_boundary_A": 4.3, "neighbours": "4 Ti at 1.99 to 2.09 Å", "counts_as_the_interface": true, "energy_eV": {"r2SCAN": 0.0, "HSE06": 0.0}, "electron_barrier_shift_eV": {"r2SCAN": -0.01, "HSE06": -0.02}}, {"relaxed_in": "r2SCAN", "place": "the interior of Ti₅Si₃", "sort": "as an interstitial", "height_over_the_boundary_A": 8.1, "neighbours": "4 Ti at 2.04 to 2.19 Å", "counts_as_the_interface": false, "energy_eV": {"r2SCAN": 0.05}}, {"relaxed_in": "r2SCAN", "place": "the interior of Ti₅Si₃", "sort": "as an interstitial", "height_over_the_boundary_A": 10.0, "neighbours": "6 Ti at 2.07 to 2.45 Å", "counts_as_the_interface": false, "energy_eV": {"r2SCAN": 0.04, "HSE06": 0.05}}], "change_in_an_electrons_potential_energy": {"about": "In r²SCAN, with the dopant on that lowest site: the median over the other atoms in slices of 4 Å, against the deep atoms of Si.", "height_over_the_boundary_A": [-29, -26, -22, -18, -14, -10, -6, -2, 2, 6, 10, 14, 17], "eV": [0.0, 0.0, 0.0, 0.0, 0.0, 0.0, 0.0, 0.0, 0.0, 0.0, 0.01, 0.01, 0.01]}, "structures": {"about": "Cartesian positions in Å, both relaxed in r²SCAN. The doped one has the lowest site at the interface, and began from PET-MAD's relaxed structure. Atoms count from 1.", "cell": [[-7.6993, 0.0, 0.0], [-3.8496, -7.6993, 0.0], [0.0, 0.0, 60.6858]], "boundary_z": 36.78, "held_atoms": [1, 2, 9, 10, 17, 18, 25, 26, 33, 34, 35, 36, 37, 38, 39, 40, 152, 154, 155, 156, 158, 159, 161, 163, 165, 166], "clean": ["Si -7.370 -7.690 7.873", "Si -7.718 -5.765 9.159", "Si -1.939 -1.915 10.518", "Si -5.753 -7.689 11.878", "Si -7.678 -3.839 13.238", "Si -7.681 -1.914 14.599", "Si -5.756 -5.763 15.960", "Si -5.756 -3.838 17.322", "Si -11.220 -7.690 7.873", "Si -3.869 -5.765 9.159", "Si -5.789 -1.915 10.518", "Si -9.603 -7.689 11.878", "Si -3.828 -3.839 13.238", "Si -3.831 -1.914 14.599", "Si -9.606 -5.763 15.961", "Si -9.606 -3.838 17.322", "Si -3.521 -3.840 7.874", "Si -3.868 -1.915 9.159", "Si -9.639 -5.764 10.518", "Si -9.603 -3.839 11.878", "Si -7.678 -7.688 13.239", "Si -7.681 -5.763 14.599", "Si -1.906 -1.913 15.960", "Si -5.756 -7.688 17.321", "Si -7.371 -3.841 7.873", "Si -7.718 -1.916 9.159", "Si -5.789 -5.764 10.518", "Si -5.753 -3.839 11.878", "Si -11.527 -7.688 13.239", "Si -3.831 -5.763 14.599", "Si -5.756 -1.914 15.960", "Si -9.606 -7.688 17.321", "H -5.897 -7.689 7.670", "H -7.937 -7.690 6.500", "H -9.746 -7.690 7.671", "H -4.087 -7.690 6.500", "H -4.086 -3.840 6.500", "H -2.047 -3.840 7.672", "H -7.940 -3.840 6.501", "H -5.898 -3.841 7.667", "Si -11.531 -7.687 18.682", "Si -3.832 -5.763 20.044", "Si -5.756 -1.911 21.406", "Si -9.607 -7.686 22.770", "Si -3.833 -3.837 24.127", "Si -3.832 -1.915 25.490", "Si -9.604 -5.758 26.847", "Si -9.605 -3.844 28.222", "Si -3.832 0.004 29.569", "Si -7.681 -7.687 18.682", "Si -7.682 -5.763 20.044", "Si -1.907 -1.912 21.405", "Si -5.757 -7.686 22.766", "Si -7.681 -3.836 24.124", "Si -7.684 -1.913 25.487", "Si -5.759 -5.756 26.855", "Si -5.761 -3.826 28.216", "Si -11.532 -7.679 29.554", "Si -7.681 -3.837 18.683", "Si -7.681 -1.912 20.044", "Si -5.757 -5.762 21.404", "Si -5.757 -3.837 22.764", "Si -11.534 -7.685 24.130", "Si -3.834 -5.759 25.492", "Si -5.760 -1.909 26.847", "Si -9.603 -7.681 28.204", "Si -3.837 -3.831 29.579", "Si -3.831 -3.837 18.683", "Si -3.832 -1.912 20.044", "Si -9.606 -5.763 21.406", "Si -9.607 -3.837 22.765", "Si -7.680 -7.686 24.131", "Si -7.680 -5.757 25.487", "Si -1.907 -1.920 26.852", "Si -5.761 -7.692 28.203", "Si -7.680 -3.838 29.588", "Si -7.665 -5.782 30.936", "Si -1.887 -1.881 32.311", "Si -5.769 -7.688 33.749", "Si -7.726 -3.942 35.062", "Si -5.734 -5.123 37.230", "Si -3.861 -5.765 30.925", "Si -5.767 -1.954 32.287", "Si -9.619 -7.684 33.563", "Si -3.773 -3.798 34.903", "Si -3.862 -1.908 36.315", "Si -3.823 -1.909 30.950", "Si -9.620 -5.745 32.238", "Si -9.561 -3.831 33.591", "Si -7.807 -7.612 35.041", "Si -7.991 -5.769 36.622", "Si -1.600 -2.732 38.166", "Si -7.683 -1.887 30.923", "Si -5.757 -5.772 32.342", "Si -5.783 -3.856 33.695", "Si -11.439 -7.677 35.043", "Si -3.586 -5.655 36.329", "Si -5.710 -2.749 37.580", "Ti -5.923 -0.002 37.319", "Ti -9.838 -5.204 38.620", "Si -4.280 -6.632 38.507", "Ti -6.950 -1.699 39.650", "Ti -6.977 -6.441 39.065", "Ti -3.228 -0.216 41.401", "Ti -7.066 -3.207 42.007", "Ti -2.264 -3.077 40.800", "Ti -5.111 -4.234 39.651", "Ti -6.117 -0.516 42.637", "Ti -3.976 -6.638 40.978", "Ti -8.840 -5.607 41.675", "Ti -3.879 -1.599 38.871", "Si -0.881 -1.214 42.049", "Si -7.761 -4.123 39.729", "Si -4.737 -2.297 41.264", "Si -1.609 -0.748 39.568", "Si -6.208 -5.552 41.608", "Si -9.262 -7.418 39.976", "Ti -3.197 -1.780 43.369", "Ti -4.127 -4.504 42.767", "Si -9.357 -3.813 43.352", "Ti -1.945 -0.217 36.853", "Si -7.708 -2.027 36.468", "Ti -7.048 -4.778 44.050", "Ti -3.245 -3.266 45.381", "Ti -7.099 -6.269 46.092", "Ti -10.037 -6.040 44.738", "Ti -5.265 -7.104 43.707", "Ti -7.967 -1.995 44.687", "Ti -5.052 -0.915 45.738", "Si -8.615 -4.232 46.104", "Si -7.943 -7.121 43.739", "Si -4.775 -5.297 45.359", "Si -2.352 -0.915 45.738", "Si -5.540 -2.733 44.109", "Ti -6.177 -3.502 46.712", "Ti -3.204 -0.066 48.112", "Ti -3.201 -4.760 47.406", "Ti -3.249 -6.252 49.436", "Ti -3.257 -1.567 50.138", "Ti -6.177 -1.327 48.790", "Ti -1.412 -2.411 47.751", "Ti -6.168 -6.483 50.765", "Ti -7.968 -5.000 48.722", "Ti -5.061 -3.911 49.795", "Ti -4.130 -7.517 46.783", "Si -8.611 -7.218 50.159", "Si -4.097 -2.416 47.760", "Si -0.926 -0.597 49.405", "Si -9.385 -6.795 47.373", "Si -2.343 -3.908 49.772", "Si -5.530 -5.725 48.144", "Ti -3.197 -3.067 52.125", "Ti -7.042 -0.075 51.419", "Ti -7.083 -1.555 53.446", "Ti -3.233 -4.564 54.147", "Ti -6.163 -4.317 52.818", "Ti -9.083 -5.424 51.832", "Ti -4.117 -0.304 52.753", "Ti -5.032 -6.909 53.796", "Ti -7.941 -2.830 50.830", "Si -4.757 -2.530 54.186", "Si -4.082 -5.433 51.849", "Si -8.607 -3.589 53.407", "Si -5.518 -2.109 51.457", "Si -10.039 -6.909 53.796", "Si -1.673 -1.033 52.164"], "doped": ["Si -7.370 -7.690 7.857", "Si -7.718 -5.765 9.143", "Si -1.939 -1.915 10.503", "Si -5.753 -7.690 11.863", "Si -7.678 -3.840 13.224", "Si -7.680 -1.915 14.585", "Si -5.755 -5.764 15.947", "Si -5.755 -3.840 17.309", "Si -11.220 -7.690 7.857", "Si -3.869 -5.765 9.143", "Si -5.789 -1.915 10.503", "Si -9.602 -7.689 11.863", "Si -3.828 -3.840 13.224", "Si -3.831 -1.915 14.585", "Si -9.605 -5.764 15.947", "Si -9.605 -3.839 17.309", "Si -3.521 -3.840 7.858", "Si -3.868 -1.915 9.143", "Si -9.639 -5.765 10.503", "Si -9.602 -3.840 11.863", "Si -7.678 -7.689 13.224", "Si -7.680 -5.764 14.586", "Si -1.906 -1.915 15.947", "Si -5.755 -7.689 17.308", "Si -7.371 -3.841 7.857", "Si -7.718 -1.916 9.143", "Si -5.789 -5.765 10.503", "Si -5.753 -3.840 11.863", "Si -11.527 -7.689 13.224", "Si -3.830 -5.764 14.586", "Si -5.755 -1.915 15.947", "Si -9.605 -7.689 17.308", "H -5.897 -7.689 7.654", "H -7.937 -7.690 6.484", "H -9.746 -7.690 7.655", "H -4.087 -7.690 6.484", "H -4.086 -3.840 6.484", "H -2.047 -3.840 7.656", "H -7.940 -3.840 6.485", "H -5.898 -3.841 7.651", "Si -11.530 -7.689 18.670", "Si -3.831 -5.765 20.032", "Si -5.755 -1.913 21.395", "Si -9.605 -7.689 22.759", "Si -3.832 -3.840 24.116", "Si -3.831 -1.918 25.480", "Si -9.603 -5.761 26.838", "Si -9.604 -3.847 28.212", "Si -3.830 0.001 29.560", "Si -7.680 -7.689 18.670", "Si -7.681 -5.765 20.032", "Si -1.906 -1.914 21.394", "Si -5.756 -7.688 22.756", "Si -7.680 -3.838 24.114", "Si -7.683 -1.916 25.477", "Si -5.758 -5.759 26.846", "Si -5.759 -3.829 28.207", "Si -11.531 -7.681 29.545", "Si -7.680 -3.839 18.671", "Si -7.680 -1.914 20.033", "Si -5.756 -5.765 21.393", "Si -5.755 -3.839 22.753", "Si -11.533 -7.688 24.120", "Si -3.833 -5.762 25.482", "Si -5.758 -1.912 26.838", "Si -9.602 -7.684 28.195", "Si -3.835 -3.835 29.570", "Si -3.831 -3.839 18.671", "Si -3.831 -1.914 20.032", "Si -9.605 -5.765 21.395", "Si -9.606 -3.839 22.755", "Si -7.679 -7.689 24.121", "Si -7.678 -5.760 25.477", "Si -1.906 -1.923 26.842", "Si -5.759 -7.694 28.194", "Si -7.679 -3.841 29.580", "Si -7.663 -5.785 30.928", "Si -1.887 -1.883 32.303", "Si -5.769 -7.690 33.742", "Si -7.723 -3.940 35.053", "Si -5.730 -5.127 37.227", "Si -3.859 -5.768 30.917", "Si -5.765 -1.956 32.278", "Si -9.619 -7.688 33.555", "Si -3.770 -3.800 34.897", "Si -3.856 -1.910 36.312", "Si -3.822 -1.912 30.940", "Si -9.618 -5.749 32.230", "Si -9.560 -3.834 33.584", "Si -7.806 -7.615 35.034", "Si -7.982 -5.770 36.608", "Si -1.590 -2.736 38.172", "Si -7.682 -1.890 30.915", "Si -5.756 -5.775 32.335", "Si -5.779 -3.856 33.687", "Si -11.438 -7.680 35.036", "Si -3.587 -5.661 36.318", "Si -5.708 -2.749 37.567", "Ti -5.911 -0.002 37.306", "Ti -9.819 -5.216 38.589", "Si -4.270 -6.626 38.507", "Ti -6.952 -1.706 39.636", "Ti -6.982 -6.438 39.062", "Ti -3.225 -0.218 41.398", "Ti -7.062 -3.211 42.000", "Ti -2.265 -3.069 40.808", "Ti -5.145 -4.221 39.644", "Ti -6.120 -0.514 42.636", "Ti -3.984 -6.654 40.982", "Ti -8.853 -5.599 41.674", "Ti -3.878 -1.610 38.870", "Si -0.885 -1.225 42.062", "Si -7.773 -4.124 39.726", "Si -4.740 -2.292 41.268", "Si -1.610 -0.745 39.558", "Si -6.215 -5.556 41.611", "Si -9.262 -7.428 39.974", "Ti -3.196 -1.777 43.375", "Ti -4.116 -4.512 42.768", "Si -9.340 -3.800 43.377", "Ti -1.942 -0.221 36.858", "Si -7.707 -2.027 36.463", "Ti -7.040 -4.777 44.051", "Ti -3.250 -3.267 45.383", "Ti -7.102 -6.270 46.090", "Ti -10.035 -6.045 44.744", "Ti -5.269 -7.107 43.708", "Ti -7.957 -1.990 44.695", "Ti -5.051 -0.917 45.736", "Si -8.615 -4.228 46.098", "Si -7.944 -7.118 43.732", "Si -4.774 -5.301 45.361", "Si -2.352 -0.916 45.741", "Si -5.537 -2.731 44.098", "Ti -6.177 -3.502 46.711", "Ti -3.203 -0.066 48.113", "Ti -3.200 -4.761 47.404", "Ti -3.249 -6.252 49.436", "Ti -3.257 -1.568 50.138", "Ti -6.177 -1.328 48.791", "Ti -1.411 -2.413 47.751", "Ti -6.168 -6.483 50.765", "Ti -7.968 -5.001 48.722", "Ti -5.061 -3.911 49.795", "Ti -4.131 -7.517 46.785", "Si -8.611 -7.219 50.160", "Si -4.097 -2.417 47.760", "Si -0.926 -0.597 49.404", "Si -9.386 -6.798 47.374", "Si -2.343 -3.908 49.772", "Si -5.530 -5.725 48.144", "Ti -3.197 -3.067 52.125", "Ti -7.042 -0.076 51.419", "Ti -7.083 -1.555 53.446", "Ti -3.233 -4.564 54.147", "Ti -6.163 -4.317 52.818", "Ti -9.082 -5.424 51.832", "Ti -4.117 -0.304 52.753", "Ti -5.032 -6.909 53.796", "Ti -7.941 -2.831 50.829", "Si -4.757 -2.530 54.186", "Si -4.082 -5.433 51.849", "Si -8.607 -3.589 53.407", "Si -5.518 -2.109 51.457", "Si -10.039 -6.909 53.796", "Si -1.673 -1.033 52.164", "H -3.027 -4.910 41.059"]}, "notes_on_the_results": {"warnings": ["In r²SCAN the fit leaves Ti₅Si₃ under a mean pressure of 4.1 GPa, which can move a misfitting dopant's energy there by tenths of an eV from a relaxed film's."]}, "run_times": ["r²SCAN relaxation in our DFT code, 35 runs (166 to 167 atoms): 246 to 696 s each on 16 vCPUs (AMD EPYC, Intel Xeon).", "search of the dopant's sites with the learned potential PET-MAD (166 atoms): 625 s on 16 vCPUs (Intel Xeon).", "r²SCAN single point in our DFT code, 21 runs (2 to 167 atoms): 3 to 1,649 s each on 16 vCPUs (AMD EPYC).", "run in our DFT code that needed a larger machine, 3 runs (167 atoms): 908 to 1,447 s each on 16 vCPUs (AMD EPYC).", "r²SCAN relaxation in our DFT code, 7 runs (167 to 499 atoms): 633 to 992 s each on 32 vCPUs (AMD EPYC).", "HSE06 single point in our DFT code, 5 runs (166 to 167 atoms): 496 to 774 s each on 60 vCPUs (AMD EPYC, Intel Xeon).", "HSE06 single point in our DFT code, 5 runs (166 to 167 atoms): 439 to 500 s each on 32 vCPUs (AMD EPYC).", "r²SCAN single point in our DFT code, 4 runs (498 to 499 atoms): 583 to 1,275 s each on 60 vCPUs (Intel Xeon).", "r²SCAN band edges of a bulk crystal in our DFT code, 2 runs (2 atoms): 5 s each on 16 vCPUs (AMD EPYC).", "HSE06 band edges of a bulk crystal in our DFT code (2 atoms): 7 s on 16 vCPUs (AMD EPYC)."]}